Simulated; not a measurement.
{"formula": "TbVO4", "space_group": "I4_1/amd", "property": "elastic stiffness", "method": {"name": "r²SCAN, from the stresses under strains of about 1% with the atoms relaxed, at 0 K", "program": "our DFT code", "known_error": "In our tests of r²SCAN on semiconductors and insulators without moments, the bulk modulus was typically 6% from the measured one (167 crystals), and the shear modulus 4%, mostly too high (57)."}, "notes": ["The constants are the independent ones, in Voigt's notation, with x along a and y in the plane of a and b.", "The first three moduli are a polycrystal's, as Hill's means of Reuss's and Voigt's bounds, and they give the sound speeds and the Debye temperature. The hydrostatic bulk modulus is a single crystal's, in the limit of zero pressure. The minimum conductivity is Cahill's estimate of what vibrations alone would carry in the same solid fully disordered, at high temperature, and isn't the crystal's.", "An elastically stable crystal can still have unstable vibrations.", "With 4f held in the core, any softening from those electrons' order or their response to a strain is left out. In our tests on 19 such crystals of trivalent lanthanides, eight of them elements, the bulk modulus was typically 4% from the measured one.", "The remaining notes are on the crystal's structure and ground state.", "Tb is calculated as trivalent, with its 4f electrons held in the core, so their moment and levels are left out. Its PAW file is pslibrary's, regenerated with an added f projector that was set by agreement with VASP.", "Tb's filled 4f level can really lie above the anions' bands, and narrow the gap greatly.", "The gap in r²SCAN is usually too narrow, unless a real 4f level lies inside it."], "caution": "Some of these results are doubtful; see the notes after them.", "structure": {"origin_choice": 2, "cell": {"a": 7.157, "c": 6.291}, "sites": [["Tb", "4a", 0, 0.75, 0.125], ["V", "4b", 0, 0.25, 0.375], ["O", "16h", 0, 0.0667, 0.2015]], "relaxed_in": "r²SCAN", "starting_structure": "a measured one from the Crystallography Open Database"}, "values": {"bulk_modulus_GPa": 143, "shear_modulus_GPa": 52.9, "young_modulus_GPa": 141, "poisson_ratio": 0.33, "elastically_stable": true, "elastic_constants_GPa": {"C11": 260, "C12": 48.9, "C13": 89.2, "C33": 328, "C44": 48.8, "C66": 16.8}, "density_g_per_cm3": 5.64, "hydrostatic_bulk_modulus_GPa": 140, "bulk_modulus_bounds_GPa": [140, 145], "shear_modulus_bounds_GPa": [41.6, 64.2], "universal_anisotropy_index": 2.8, "bulk_over_shear_modulus": 2.69, "young_moduli_along_x_y_z_GPa": [233, 233, 277], "linear_compressibilities_along_x_y_z_per_TPa": [2.8, 2.8, 1.53], "longitudinal_sound_speed_km_per_s": 6.14, "transverse_sound_speed_km_per_s": 3.06, "mean_sound_speed_km_per_s": 3.44, "debye_temperature_K": 430, "minimum_lattice_thermal_conductivity_W_per_m_K": 1.2}, "measured": ["The measured bulk modulus is 122 ± 5 GPa, at room temperature, by x-ray diffraction under pressure, on a powder (Errandonea et al., arXiv:1201.5247, 2012).", "The measured elastic constants are C₁₁ = 240 GPa, C₁₂ = 55 ± 3 GPa and C₆₆ = 13.1 GPa (quoted by Errandonea and Garg, arXiv:1805.12418, 2018).", "A bulk modulus that is fitted to volumes under pressure depends on how fast the fit lets it rise with pressure, and can be off by several per cent. At room temperature it also tends to lie below its value at 0 K.", "Crystals usually soften as they warm, so a modulus that is measured at room temperature tends to lie below the true one at 0 K.", "Measured: C11 240 GPa.", "Measured: C12 55 GPa.", "Measured: C66 13.1 GPa.", "Measured: bulk modulus 122 GPa (zircon, powder, 300 K, high-pressure synchrotron XRD)."], "ground_state": {"method": "r²SCAN", "program": "our DFT code", "energy_above_hull_meV_per_atom": 0, "magnetic_order_without_4f_moments": "none"}, "notes_on_the_results": {"notes": ["The crystal is so anisotropic that its polycrystal's shear modulus, and what follows from that, is only a rough guide.", "The remaining notes are on the crystal's structure and ground state.", "An estimate puts this formula's other structure higher. It rests on a stored DFT result in our DFT code's r²SCAN+rVV10, shifted by a fit to the scale of our DFT code's r²SCAN. Only the shift depends on a structure that a learned potential relaxed."]}, "run_times": {"this_property": ["Our DFT code, r²SCAN relaxation in a fixed cell for the elastic constants, 4 runs (12 atoms, 5×5×5 k-mesh): from 17 s (4 steps) to 34 s (5 steps) on 4 vCPUs (Intel Xeon), summing to 97 s."]}}